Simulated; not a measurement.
{"formula": "MnCu2Au2", "space_group": "C2/m", "property": "plasma frequency and Fermi velocity", "method": {"name": "r²SCAN", "program": "The DFT code and BoltzTraP2 26.3.1", "known_error": "In our tests on 28 metals, its plasma frequencies missed the measured ones by 13% in the median and were mostly too high, most of all in the magnets Fe and FeSn, at 1.7 and 2.6 times the measured."}, "notes": ["BoltzTraP2 interpolated the bands from 2295 irreducible k-points. The sums over the Fermi surface are at 300 K, without spin–orbit coupling. The plasma frequency is Drude's, unscreened. All electrons are taken to have one mean free path λ, which isn't calculated. Correlations that make electrons heavier are left out.", "These are the figures of the magnetic order that is given, and can change much with that order.", "The remaining notes are on the crystal's structure and ground state.", "r²SCAN can give a metal moments that are too large, or that the real one lacks, and can choose the wrong order."], "values": {"plasma_frequency_eV": 6.86, "rms_fermi_velocity_1e5_m_per_s": 9.39, "resistivity_times_mean_free_path_1e-16_ohm_m2": 10.4, "lowest_plasma_frequency_eV": 6.68, "highest_plasma_frequency_eV": 7.12, "resistivity_times_mean_free_path_along_best_axis_1e-16_ohm_m2": 9.68, "resistivity_times_mean_free_path_along_worst_axis_1e-16_ohm_m2": 11.2, "spin_polarisation_of_current_percent": 43}, "structure": {"cell": {"a": 8.663, "b": 3.85, "c": 6.163, "beta": 134.56}, "sites": [["Mn", "2a", 0, 0, 0], ["Cu", "4i", 0.1972, 0, 0.5929], ["Au", "4i", 0.4117, 0, 0.2053]], "relaxed_in": "r²SCAN", "starting_structure": "a calculated one from the Alexandria database"}, "ground_state": {"method": "r²SCAN", "program": "dft", "energy_above_hull_meV_per_atom": 35, "magnetic_order": "ferromagnetic"}, "notes_on_the_results": {"notes": ["The plasma frequency is 7.12 eV at 9° from the normal to the ab plane, 6.79 along b and 6.68 at 9° from a, with a root mean square of 6.86.", "The resistivity times λ is 9.68 × 10⁻¹⁶ Ω m² at 16° from the normal to the ab plane, 10.5 along b and 11.2 at 16° from a, with a harmonic mean of 10.4.", "The mean plasma frequency is 5.81 eV for the majority spin and 3.65 eV for the minority spin, which add in squares. In these sums the two spins have 0.14 and 0.16 states per eV and atom, with root-mean-square velocities of 11.7 and 6.78 × 10⁵ m/s. With one relaxation time, the current's spin polarisation is 43%, in favour of the majority spin."]}, "run_times": {"this_property": ["r²SCAN single point with band energies, 9 runs (5 atoms, 1,215 k-points, spin-polarised): from 17 s (bands at 574 k-points) to 21 s (bands at 320 k-points) on 16 vCPUs (AMD EPYC), summing to 3.0 min.", "BoltzTraP2, band interpolation and Boltzmann transport, 3 runs (5 atoms, 8 bands): from 18 s (296 irreducible k-points) to 33 s (2,295 irreducible k-points) on 4 vCPUs (AMD EPYC), summing to 71 s.", "Together these used 52 vCPU-minutes."]}}